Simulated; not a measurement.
{"formula": "V3ZnN", "space_group": "Cmcm", "property": "magnetic ground state among collinear orders", "method": {"name": "r²SCAN", "program": "dft", "known_error": "On metals of V to Ni other than oxides and halides in our tests, it told rightly whether a magnet has a net moment or is an antiferromagnet in 82 of 96, made strong magnets' net moments 14% too large on average, and gave moments to 13 of 22 that have no magnetic order. Its competing phases and elements may have used any of our builds. Put on one zero, their energies agreed within 0.13 meV per atom in nine of ten, but about one magnetic run in fifty ended in another state."}, "notes": ["The moments are spins alone, and a site's is that within a sphere whose radius is about 0.4 of its atom's shortest bond.", "A label such as V1 counts that element's sites, in the structure's order.", "Plain r²SCAN's moments in the antiferromagnetic metals that we tested were about right where the measured ones are large, but 1 to 2 μB too high where those are about 2 μB or less. Plain r²SCAN also gives moments, small or large, to many metals that have no magnetic order."], "caution": "Some of these results are doubtful; see the notes after them.", "structure": {"cell": {"a": 2.89, "b": 10.073, "c": 8.073}, "sites": [["V", "4c", 0, 0.0335, 0.25], ["V", "8f", 0, 0.3709, 0.026], ["Zn", "4c", 0, 0.7524, 0.25], ["N", "4a", 0, 0, 0]], "relaxed_in": "r²SCAN", "starting_structure": "a calculated one from the Alexandria database"}, "values": {"magnetic_order": "antiferromagnetic", "kind_of_order_is_decided_in_this_method": true, "net_moment_μB_per_formula_unit": 0.0, "site_moments_μB": {"V1": [0.7, -0.7], "V2": [0.34, -0.34]}, "list_of_orders": [{"order": "the ground state's order (spins opposed in all of the V2–V2 pairs at 2.65 Å, none of the V1–V1 pairs at 2.86 Å, all of the V2–V2 pairs at 3.90 Å and all of the V1–V1 pairs at 4.10 Å)", "energy_meV_per_magnetic_atom": -8.2}, {"order": "spins opposed in all of the V1–V1 pairs at 2.86 Å and all at 4.10 Å (0.4 μB on only 1/3 of the V)", "energy_meV_per_magnetic_atom": -1.5}, {"order": "no moments", "energy_meV_per_magnetic_atom": 0}]}, "ground_state": {"method": "r²SCAN", "program": "dft", "energy_above_hull_meV_per_atom": 73}, "notes_on_the_results": {"notes": ["By their coarse meshes of k-points, the list's energies can be several meV off.", "Spins are parallel out to 2.89 Å, and opposed in all of the V1–V1 pairs at 4.09 Å and in all at 5.01 Å. That leaves out the V atoms with smaller moments. The spins form alternating (001) layers, 4.0 Å apart. The pairs that N bridges at over 140° are V–N–V at 3.91 Å (180°) and 4.09 Å (180°), all opposed. DFT often gives a metal weak moments that the real one lacks, so this one's may not be real.", "This is the lowest state found from 25 collinear starts. The list's distances and energies, per magnetic atom, are from rougher runs with fewer k-points, on the structure relaxed from parallel spins. With the two compared states relaxed and with the full k-points, this state lies 8.4 meV per magnetic atom below the state without moments. The atoms that count as magnetic here are 1/3 of the V."]}}